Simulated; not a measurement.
{"formula": "C28H28N2NiO2S4", "space_group": "P-1", "property": "effective masses", "method": {"name": "r²SCAN+rVV10 without spin–orbit coupling or phonons, as the bare bands' conductivity masses, averaged over each edge's carriers at 300 K", "program": "The DFT code and BoltzTraP2 26.3.1"}, "notes": ["A carrier's mass is the harmonic mean over directions.", "The distance to the next band is the least at one k-point, among the states within 0.1 eV of the edge.", "A density-of-states mass is that of one band with both spins which would hold as many carriers.", "The moments are held in their order, which a real crystal may have lost at 300 K. Another order, even of nearly the same energy, can halve or double a heavy mass.", "Values are capped at 50 mₑ. A heavier mass is only rough, and the interpolation's noise can make it far too light.", "Coordinates of k are in the reciprocal axes of the conventional cell.", "The remaining notes are on the crystal's structure and ground state.", "Without a U, the gap in r²SCAN+rVV10 of a compound with moments on an open d shell can be several times too narrow.", "r²SCAN+rVV10 can choose the wrong magnetic order, or give one to a crystal that really has none."], "caution": "Some of these results are doubtful; see the notes after them.", "structure": {"cell": {"a": 6.436, "b": 9.487, "c": 11.658, "alpha": 71.29, "beta": 87.17, "gamma": 79.88}, "sites": [["N", "2i", 0.0206, 0.7727, 0.0934], ["H", "2i", 0.0545, 0.3446, 0.2538], ["H", "2i", 0.0311, 0.2321, 0.5972], ["H", "2i", 0.1422, 0.1219, 0.4335], ["H", "2i", 0.2325, 0.606, 0.9466], ["H", "2i", 0.2574, 0.2334, 0.984], ["H", "2i", 0.298, 0.7591, 0.1802], ["H", "2i", 0.278, 0.3542, 0.6747], ["H", "2i", 0.3272, 0.4824, 0.2916], ["H", "2i", 0.2534, 0.7438, 0.5764], ["H", "2i", 0.3578, 0.5976, 0.8112], ["H", "2i", 0.4212, 0.4456, 0.9467], ["H", "2i", 0.362, 0.6363, 0.4124], ["H", "2i", 0.4235, 0.1976, 0.2294], ["H", "2i", 0.4603, 0.0123, 0.3315], ["Ni", "1a", 0, 0, 0], ["C", "2i", 0.0445, 0.4651, 0.2093], ["C", "2i", 0.1233, 0.4553, 0.8692], ["C", "2i", 0.1284, 0.3011, 0.9236], ["C", "2i", 0.181, 0.695, 0.1689], ["C", "2i", 0.1969, 0.5414, 0.2296], ["C", "2i", 0.1867, 0.2399, 0.5579], ["C", "2i", 0.1921, 0.9278, 0.8019], ["C", "2i", 0.2488, 0.1779, 0.4661], ["C", "2i", 0.2934, 0.5297, 0.895], ["C", "2i", 0.3262, 0.3071, 0.6023], ["C", "2i", 0.4106, 0.7482, 0.5392], ["C", "2i", 0.4499, 0.1848, 0.416], ["C", "2i", 0.4723, 0.6882, 0.446], ["C", "2i", 0.495, 0.8766, 0.6869], ["O", "2i", 0.2713, 0.8891, 0.7066], ["S", "2i", 0.0736, 0.0473, 0.1866], ["S", "2i", 0.343, 0.9502, 0.9074]], "relaxed_in": "r²SCAN+rVV10", "starting_structure": "a measured one from the Crystallography Open Database"}, "values": {"electron_mass_mₑ": 11, "electron_masses_by_direction_mₑ": {"at 2° from a": 5.0, "at 9° from b": 16, "at 5° from the normal to the ab plane": "over 50"}, "electron_density_of_states_mass_mₑ": 5.7, "effective_density_of_conduction_states_at_300_K_per_cm3": 3.4e+20, "conduction_bottom_at": "zone-boundary point k = (0.5, 0.5, 0)", "distance_to_the_next_conduction_band_of_its_spin_eV": 0.01, "distance_to_the_conduction_bottom_of_the_other_spin_eV": 0.03, "hole_mass_mₑ": 37, "hole_masses_by_direction_mₑ": {"at 3° from a": 15, "at 11° from c": "over 50", "at 11° from the normal to the ac plane": "over 50"}, "hole_density_of_states_mass_mₑ": 6.6, "effective_density_of_valence_states_at_300_K_per_cm3": 4.3e+20, "valence_top_at": "zone-boundary point k = (0, 0, 0.5)", "distance_to_the_next_valence_band_of_its_spin_eV": 0.38, "distance_to_the_valence_top_of_the_other_spin_eV": 0.8}, "ground_state": {"method": "r²SCAN+rVV10", "program": "dft", "energy_above_hull_meV_per_atom": 183, "magnetic_order": "ferromagnetic", "kind_of_order_is_decided_in_this_method": false}, "notes_on_the_results": {"notes": ["Electrons, whose edge lies at the zone-boundary point k = (0.5, 0.5, 0): 4.95 mₑ at 2° from a, 16.4 at 9° from b and 73 at 5° from the normal to the ab plane, with a harmonic mean of 10.9. Their density-of-states mass, that of one band with both spins which would hold as many carriers as all their valleys do, is 5.69 mₑ. At the edge's own wavevector, the next band of its spin lies 0.31 eV higher. Among the states within 0.1 eV of the edge, that vertical distance falls to about 0.01 eV. The other spin's edge lies about 0.03 eV higher.", "Holes, whose edge lies at the zone-boundary point k = (0, 0, 0.5): 14.8 mₑ at 3° from a, 110 at 11° from c and 290 at 11° from the normal to the ac plane, with a harmonic mean of 37.5. Their density-of-states mass, that of one band with both spins which would hold as many carriers as all their valleys do, is 6.64 mₑ. At the edge's own wavevector, the next band of its spin lies 0.42 eV lower. Among the states within 0.1 eV of the edge, that vertical distance falls to about 0.38 eV. The other spin's edge lies about 0.80 eV lower.", "The remaining notes are on the crystal's structure and ground state.", "Its volume ends 7% smaller than in the measured structure from which it began. The calculation leaves out thermal and zero-point expansion.", "The magnetic order is undecided, since the lowest states are too close to rank with confidence."], "on_the_method": {"known_error": "We have no test on magnets or on crystals of molecules or on bands as narrow as its electrons' and holes', whose masses depend strongly on the functional, and whose real carriers often hop as small polarons."}}, "run_times": {"this_property": ["r²SCAN+rVV10 single point with band energies, 4 runs (65 atoms, 72 k-points, spin-polarised): from 2.2 min (bands at 50 k-points) to 4.3 min (bands at 320 k-points) on 16 vCPUs, summing to 12 min.", "BoltzTraP2, band interpolation and Boltzmann transport (65 atoms, 10 bands, 254 irreducible k-points): 3 s on 4 vCPUs (Intel Xeon).", "Together these used 3.1 vCPU-hours."]}}